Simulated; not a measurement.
{"guest": "As", "face": "IrSi(011)", "about": "As in place of Ir, from the face inwards. That bears on whether it gathers at the face of a growing film of IrSi, or is buried in it. The face was cut from the crystal with a = 5.56, b = 3.29, c = 6.27 Å, with Si outermost.", "method": "Plane-wave PAW DFT in VASP 6.6.1, with its usual datasets at 450 eV. rev-vdW-DF2 made the structures, from the proposals of the learned potential PET-MAD. RPBE, BEEF-vdW and r²SCAN+rVV10 are single points on those, with all lengths scaled to each one's own lattice. The face is an ideal one, in a small cell with no other defect, and energies are electronic unless they say otherwise. The slab is Ir32Si32, 10.3 Å thick with its lowest 20 atoms held, in a cell of 0.79 nm² by 24.1 Å. Its k-mesh is 3×3 for structures and 4×4 shifted for energies, which are extrapolated from a Gaussian smearing of 0.2 eV, and have a dipole correction. The slab's runs have no spin, and each state was tested for a magnet from one start in rev-vdW-DF2. Against rev-vdW-DF2's, lengths are +0.6% in RPBE, +0.3% in BEEF-vdW, -0.5% in r²SCAN+rVV10. The guest is counted from AsH3 less 3/2 H2, in the gas, and the atom that it replaces from solid Ir, which needn't be in equilibrium with this compound.", "search": "One Ir atom was replaced in each of 3 of its planes. At each site, PET-MAD relaxed 32 starts up to 1.5 Å off the site, and DFT the lowest one or two that stayed within 2.4 Å of it and left the other atoms on theirs. Any structure in which whole planes of the film had slid was set aside, even if lower, since these values are for the unfaulted film. The guest may be lower between the atoms, on top of the face, or where a neighbour has filled the site, none of which is sought here, and nor is any barrier.", "known_errors": ["Our check against measurements, mostly quoted ones, had only lone atoms in pure metals, with no halogen and only two on a lattice site. It added the interstitials' zero-point energies. For the deepest H's energy against the enthalpy of solution in the bulk, in 14 cases (H), rev-vdW-DF2 was off by a mean 0.11 eV (24% of their mean size), and by 21% in the changes between them, which met our mark. The first figure is 42% in RPBE, 52% in BEEF-vdW and 23% in r²SCAN+rVV10. For the face's state against the deepest, beside the enthalpy of segregation, in 15 cases (C, S, Si and H), rev-vdW-DF2 was off by a mean 0.29 eV (23% of their mean size), and by 56% in the changes between them, which missed our mark. The first figure is 25% in RPBE, 25% in BEEF-vdW and 30% in r²SCAN+rVV10. Those on a lattice site were off by 0.70 eV (50%) and 0.75 eV (79%), against measurements that we had marked beforehand as weak.", "In random samples, the differences between a case's states and tops moved by a mean 0.01 eV (1% of their mean size) and at most 0.10 eV, in 174 cases, with two more k-points each way in rev-vdW-DF2. Lone atoms' formation energies then moved by a mean 0.01 eV (1% of their mean size) and at most 0.14 eV, in 171 cases. The Bader charges' grid wasn't tested.", "Our DFT code, a second code with its own datasets, differed on the energies between states and tops by a mean 0.02 eV (1% of their mean size) and at most 0.14 eV, in 122 cases, and in r²SCAN+rVV10 by a mean 0.02 eV (1% of their mean size) and at most 0.15 eV, in 122 cases. It didn't repeat the formation energies.", "On lattice sites, a larger slab moved those differences in rev-vdW-DF2 by a mean 0.11 eV (13% of their mean size) and at most 0.53 eV, in 18 cases, and the formation energies by a mean 0.09 eV (5% of their mean size) and at most 0.59 eV, in 20 cases.", "Between the atoms, a larger slab moved those differences in rev-vdW-DF2 by a mean 0.08 eV (4% of their mean size) and at most 0.37 eV, in 9 cases, and the formation energies by a mean 0.05 eV (4% of their mean size) and at most 0.20 eV, in 9 cases.", "With three times the starts, on the same potential, 1 of 119 states and 1 of 15 tops were new or over 0.05 eV lower."], "sites": [{"site_under_the_outermost_atoms_Å": 0.6, "the_guest_lies": "beside or over the vacancy, rather than in it", "formation_energy_eV": {"rev-vdW-DF2": -0.23, "RPBE": 0.4, "BEEF-vdW": 0.14, "r²SCAN+rVV10": 0.14, "range": "0.63 eV, 277% of their mean size", "signs": "differ"}, "energy_over_that_at_3.5_Å_eV": {"rev-vdW-DF2": -1.53, "RPBE": -1.47, "BEEF-vdW": -1.56, "r²SCAN+rVV10": -1.72, "range": "0.25 eV, 16% of their mean size", "signs": "agree"}, "in_rev-vdW-DF2": {"move_off_the_site_Å": 1.57, "height_over_the_clean_face's_outermost_atoms_Å": 0.84, "nearest_neighbours_Å": {"Ir": [2.42], "Si": [2.5, 2.92]}, "bader_charge_e": -0.01, "largest_move_of_a_film_atom_Å": 0.38, "it_and_its_neighbours_Å": "As 0.00 0.00 0.84; Ir 1.45 1.36 -0.53; Si 0.29 -2.32 -0.03; Si -2.65 -0.81 -0.10"}}, {"site_under_the_outermost_atoms_Å": 0.8, "the_guest_lies": "beside or over the vacancy, rather than in it", "formation_energy_eV": {"rev-vdW-DF2": 0.0, "RPBE": 0.65, "BEEF-vdW": 0.37, "r²SCAN+rVV10": 0.4, "range": "0.65 eV, 183% of their mean size", "signs": "too near zero to tell"}, "energy_over_that_at_3.5_Å_eV": {"rev-vdW-DF2": -1.3, "RPBE": -1.22, "BEEF-vdW": -1.33, "r²SCAN+rVV10": -1.46, "range": "0.24 eV, 18% of their mean size", "signs": "agree"}, "in_rev-vdW-DF2": {"move_off_the_site_Å": 1.71, "height_over_the_clean_face's_outermost_atoms_Å": 0.73, "nearest_neighbours_Å": {"Ir": [2.45], "Si": [2.55, 2.97, 2.98]}, "bader_charge_e": -0.04, "largest_move_of_a_film_atom_Å": 0.25, "it_and_its_neighbours_Å": "As 0.00 0.00 0.73; Ir 0.84 1.94 -0.51; Si -2.46 -0.14 0.06; Si -0.43 -2.84 -0.05; Si 1.87 -0.05 -1.59"}}, {"site_under_the_outermost_atoms_Å": 3.5, "the_guest_lies": "in the site", "formation_energy_eV": {"rev-vdW-DF2": 1.3, "RPBE": 1.87, "BEEF-vdW": 1.7, "r²SCAN+rVV10": 1.86, "range": "0.57 eV, 34% of their mean size", "signs": "agree"}, "in_rev-vdW-DF2": {"move_off_the_site_Å": 0.38, "height_over_the_clean_face's_outermost_atoms_Å": -3.31, "nearest_neighbours_Å": {"Si": [2.52, 2.63, 2.66, 2.68, 2.75, 2.78], "Ir": [2.55, 2.63, 2.71]}, "bader_charge_e": -0.03, "largest_move_of_a_film_atom_Å": 0.51, "it_and_its_neighbours_Å": "As 0.00 0.00 -3.31; Si -2.16 -0.39 -4.54; Ir -0.98 -2.34 -3.56; Si -0.66 -1.48 -1.25; Ir -0.64 0.96 -0.95; Si 1.27 0.83 -5.50; Si 0.41 2.55 -2.58; Ir -1.93 1.90 -3.48; Si 2.62 -0.19 -2.50; Si 1.25 -2.17 -4.53"}}], "doubts": ["Some of these results are doubtful; see the notes after them."], "notes_on_the_results": {"doubts": ["The state at 0.8 Å isn't the lowest that was found. A structure with the guest over 2.4 Å from the site lies 0.24 eV lower, in rev-vdW-DF2 on the structures' mesh, and such structures weren't sought for themselves.", "The state at 3.5 Å has a whole plane of the film shifted sideways by 0.4 Å, so its energy may depend on the slab's size."]}, "run_times": ["rev-vdW-DF2 single points on a crystal at several volumes in VASP, 2 runs (1 to 8 atoms): 359 to 931 s each on 16 vCPUs (AMD EPYC).", "RPBE single points on a crystal at several volumes in VASP, 2 runs (1 to 8 atoms): 35 to 225 s each on 16 vCPUs (AMD EPYC).", "BEEF-vdW single points on a crystal at several volumes in VASP, 2 runs (1 to 8 atoms): 226 to 875 s each on 16 vCPUs (AMD EPYC, Intel Xeon).", "r²SCAN+rVV10 single points on a crystal at several volumes in VASP, 2 runs (1 to 8 atoms): 80 to 589 s each on 16 vCPUs (AMD EPYC).", "a search with the learned potential PET-MAD, 4 runs (64 atoms): 78 to 126 s each on 16 vCPUs (AMD EPYC).", "rev-vdW-DF2 relaxation of a slab in VASP, with the learned potential PET-MAD choosing the steps, 8 runs (64 atoms): 676 to 1,621 s each on 16 vCPUs (AMD EPYC, Intel Xeon).", "rev-vdW-DF2 single point on a slab in VASP, with Bader's charges by critic2, 4 runs (64 atoms): 448 to 665 s each on 16 vCPUs (AMD EPYC, Intel Xeon).", "RPBE, BEEF-vdW and r²SCAN+rVV10 single points on a slab in VASP, 4 runs (64 atoms): 1,729 to 4,210 s each on 16 vCPUs (AMD EPYC, Intel Xeon).", "rev-vdW-DF2 test for spin in VASP, 4 runs (64 atoms): 713 to 1,420 s each on 16 vCPUs (AMD EPYC, Intel Xeon).", "rev-vdW-DF2 relaxation of a molecule, and its single points in four functionals, in VASP, 2 runs (2 to 4 atoms): 132 to 254 s each on 16 vCPUs (AMD EPYC)."]}